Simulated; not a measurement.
{"formula": "Nb3Al2C", "space_group": "P4_132", "property": "surface energy and work function", "of": {"face": "(1 0 0)", "termination": "half a plane of NbC, with Al at 0.38 Å beneath it as cut"}, "method": {"name": "r²SCAN on a slab", "program": "dft", "known_error": "In our r²SCAN tests, work functions were 0.2 eV too low on average and up to 0.7 (37 faces of 16 crystals), and five elements' mean surface energies within 21% of measurement; compounds' are untested."}, "notes": ["The surface stress is rough: in our test on one face of a metal, it went from 0.8 to 1.9 N/m with the mesh and the thickness.", "The cut leaves half of one plane on each side, and a face that ends in a whole plane can have very different values.", "The cut breaks 29.8 Nb–Al (2.92 to 3.03 Å), 15.9 Nb–Nb (2.95 to 3.00 Å), 7.9 Nb–C (2.22 Å) and 6.0 Al–Al (2.62 Å) bonds per nm², for the two new faces together.", "The slab is bare and stoichiometric. A learned potential (PET-OMat) chose its cut and starting positions, from which r²SCAN relaxed it. A reconstruction may have been missed, and no other thickness was tried."], "caution": "Some of these results are doubtful; see the notes after them.", "values": {"surface_energy_J_per_m2": 2.68, "work_function_eV": 3.89, "tensile_surface_stress_averaged_over_directions_N_per_m": 1.7, "outer_atoms_move_out_from_slab_middle_A": {"Nb": -0.29, "C": -0.86}}, "structure": {"cell": {"a": 7.095}, "sites": [["Nb", "12d", 0.125, 0.2055, 0.4555], ["Al", "8c", 0.0707, 0.0707, 0.0707], ["C", "4a", 0.375, 0.375, 0.375]], "relaxed_in": "r²SCAN", "starting_structure": "a calculated one from the Materials Project", "slab": {"atoms": 96, "thickness_A": 14.2, "surface_cell": {"a": 10.03, "b": 10.03, "gamma": 90.0}}}, "ground_state": {"method": "r²SCAN", "program": "dft", "energy_above_hull_meV_per_atom": 0, "magnetic_order": "none"}, "notes_on_the_results": {"notes": ["Relaxing forms new Al–C bonds of 2.14 Å.", "It moves C atoms by up to 1.3 Å, so the values are of a face that has rearranged, and may no longer end as it was cut.", "Another cut of this face gives 2.77 J/m²."]}, "run_times": {"this_property": ["The learned potential PET-OMat, first guess at the structure, which DFT may not use (24 atoms): 9 s on 4 vCPUs (AMD EPYC).", "The learned potential PET-OMat, screening and relaxations of candidate slabs, 4 runs: from 45 s (at most 112 atoms, 1 face) to 2.1 min (at most 200 atoms, 3 faces) on 16 vCPUs, summing to 6.1 min.", "r²SCAN relaxation in a fixed cell, 5 runs (cell with vacuum): from 4.9 min (72 atoms, 16 k-points, 6 steps) to 50 min (96 atoms, 16 k-points, 7 steps) on 16 vCPUs (AMD EPYC), summing to 89 min.", "r²SCAN single point, 9 runs: from 58 s (24 atoms, 576 k-points) to 15 min (96 atoms, 36 k-points, cell with vacuum) on 16 vCPUs, summing to 31 min.", "Together these used 34 vCPU-hours.", "These runs were for 5 cuts of its faces together."]}}